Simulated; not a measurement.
{"formula": "K4P2O6·4H2O", "space_group": "Cc", "property": "refractive index and optical absorption", "method": {"name": "r²SCAN by independent particles, moved to HSE06's gap, without excitons, local fields, phonons or spin–orbit coupling", "program": "dft", "known_error": "In our tests on 54 crystals with direct gaps over 1.2 eV, it missed the refractive index measured below the gap by 3% on average, while Abbe numbers were about a quarter too high, and absorption near the edge was often only half the measured."}, "notes": ["The onsets share the error of HSE06's gap. In our tests on 19 crystals other than halides to which it gave over 6 eV, HSE06 missed the measured gap, mostly an edge of absorption, by 0.65 eV on average, and was usually too narrow.", "The remaining notes are on the crystal's structure and ground state.", "The gap in r²SCAN is typically 20 to 30% too narrow, by our tests."], "structure": {"cell": {"a": 8.094, "b": 12.28, "c": 11.721, "beta": 92.13}, "sites": [["K", "4a", 0, 0.0326, 0], ["K", "4a", 0.0088, 0.3752, 0.0642], ["K", "4a", 0.2375, 0.387, 0.7418], ["K", "4a", 0.3688, 0.1938, 0.0368], ["H", "4a", 0.0543, 0.4633, 0.4099], ["H", "4a", 0.1242, 0.1734, 0.8315], ["H", "4a", 0.1442, 0.1961, 0.5091], ["H", "4a", 0.1813, 0.1608, 0.6365], ["H", "4a", 0.196, 0.3801, 0.3917], ["H", "4a", 0.3045, 0.3535, 0.219], ["H", "4a", 0.4577, 0.4213, 0.1933], ["H", "4a", 0.4697, 0.2583, 0.3596], ["P", "4a", 0.1419, 0.1703, 0.2897], ["P", "4a", 0.2857, 0.0194, 0.2854], ["O", "4a", 0.0162, 0.1592, 0.3838], ["O", "4a", 0.0637, 0.182, 0.1699], ["O", "4a", 0.0874, 0.2316, 0.8831], ["O", "4a", 0.1593, 0.0676, 0.7408], ["O", "4a", 0.1729, 0.4507, 0.4276], ["O", "4a", 0.1922, 0.2215, 0.5824], ["O", "4a", 0.2651, 0.2638, 0.3185], ["O", "4a", 0.3444, 0.0089, 0.9079], ["O", "4a", 0.3446, 0.4072, 0.1628], ["O", "4a", 0.4248, 0.0369, 0.2037]], "relaxed_in": "r²SCAN", "starting_structure": "a measured one from the Crystallography Open Database"}, "values": {"refractive_index_at_long_wavelengths": 1.53, "electronic_permittivity": 2.36, "refractive_index_at_589_nm": 1.55, "birefringence_at_long_wavelengths": 0.008, "birefringence_at_589_nm": 0.008, "abbe_number": 64, "onset_of_direct_absorption_at_1_per_μm_eV": 6.32, "onset_above_band_gap_eV": 0.31, "onset_of_direct_absorption_at_10_per_μm_eV": 7.67, "direct_absorption_at_589_nm_per_μm": 0, "efficiency_of_an_ideal_solar_cell_0.5_μm_thick_by_direct_absorption_percent": 0.0}, "ground_state": {"method": "r²SCAN", "program": "dft", "energy_above_hull_meV_per_atom": 37, "magnetic_order": "none"}, "notes_on_the_results": {"notes": ["Every transition is moved up by 0.92 eV, which makes the least direct gap 6.14 eV, as in HSE06. The band gap in HSE06 is 6.01 eV, and without phonons nothing is absorbed between the two.", "The transition across r²SCAN's least direct gap, at Γ, is forbidden or nearly so: its Kane energy 2|p|²/m is under 0.01 eV. The first transition at that point whose mean Kane energy is 1 eV or more lies 1.60 eV higher.", "Some polarisation reaches 1 per μm at 6.26 eV, and at 6.74 eV all of them do, a spread of 0.48 eV. The first polarisation lies along b and the last nearly perpendicular to the ab plane, 90° apart.", "Up to 13 eV, the mean ε₂, smoothed, has peaks of 2.1 at 9.2 eV and 2.2 at 11.7 eV."]}, "run_times": {"this_property": ["HSE06 single point with band energies (48 atoms, 12 k-points, bands at 3 k-points): 53 s on 16 vCPUs (AMD EPYC).", "r²SCAN single point with independent-particle optics, 2 runs (48 atoms, 30 k-points): 28 s (1 k-point for the optics, 85 empty bands) and 6.2 min (131 empty bands) on 16 vCPUs (AMD EPYC).", "Together these used 2.0 vCPU-hours."]}}